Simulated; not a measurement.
{"formula": "Cu2MnAl", "space_group": "Fm-3m", "property": "dilute substitutional solute", "of": {"solute": "Ge"}, "method": {"name": "r²SCAN supercell, relaxed in a fixed cell and corrected for its strain", "program": "dft", "known_error": "In pure non-magnetic metals, plain r²SCAN missed 22 measured heats of solution by 0.13 eV on average and up to 0.5, 32 changes of volume by 0.6 Å³ and up to 3.8, with transition metals' the worst, and 18 bindings with a vacancy by 0.07 eV and up to 0.2, and all three heats at saturation were 0.3 to 0.7 eV too high; no compound was checked; no magnet was checked in this functional."}, "notes": ["One atom of Ge took the place of one of Al or Cu or Mn in a ferromagnetic supercell of 64 atoms that repeats every 10.2 Å, and the atoms were relaxed in the fixed cell. Each of three unlike sites was calculated.", "The remaining notes are on the crystal's structure and ground state.", "r²SCAN can give a metal moments that are too large, or that the real one lacks, and can choose the wrong order."], "values": {"replaces": "Al", "heat_of_solution_from_its_element_eV": 0.32, "chemical_potential_of_the_replaced_atom_for_that_heat_from_its_element_eV": -0.54, "heat_of_solution_at_saturation_eV": 0.53, "change_of_volume_Å3_per_solute_atom": 1.2}, "structure": {"cell": {"a": 5.907}, "sites": [["Cu", "8c", 0.25, 0.25, 0.25], ["Mn", "4a", 0, 0, 0], ["Al", "4b", 0.5, 0.5, 0.5]], "relaxed_in": "r²SCAN", "starting_structure": "a measured one from the Crystallography Open Database"}, "ground_state": {"method": "r²SCAN", "program": "dft", "energy_above_hull_meV_per_atom": 0, "magnetic_order": "ferromagnetic"}, "notes_on_the_results": {"notes": ["Its heat of solution on Al is 0.32 eV, counted from Ge (space group Fd-3m). That is for the growth of the host that favours the solute most, with a chemical potential, counted from the element at 0 K, of −0.54 eV for Al, in equilibrium with solid Cu₉Al₄ from the Materials Project and solid Mn₂Cu₃Al from the Materials Project. The heat would be 0.73 eV on Cu and 1.10 eV on Mn, in the growth that favours each. So those differences needn't be site preferences. The Ge prefers the site of Al to that of Cu by 0.45 eV where the host is grown poorest in Al, and the site of Al to that of Cu by 0.32 eV where it is poorest in Cu or Mn. At saturation the heat on Al is 0.53 eV, with chemical potentials, counted from the elements at 0 K, of −0.21 eV for Ge and −0.54 eV for Al, in equilibrium with solid Cu₉Al₄ from the Materials Project, solid Mn₂Cu₃Al from the Materials Project and solid Mn₅Ge₃ from the Materials Project. The higher the heat at saturation, the less dissolves.", "With the Ge on Al, relaxing moves the nearest atoms: 8 Cu by under 0.01 Å; 6 Mn by 0.03 Å outwards. The Ge stays on the site, and as nearest neighbours has 8 Cu at 2.55 Å and 6 Mn at 2.98 Å. By the cell's stress and the host's bulk modulus, each atom of Ge would swell the crystal by 1.2 Å³, or 9% of a mean atom's volume. The Ge has next to no moment. It changes the crystal's net moment by +0.25 μB.", "On Cu the Ge would change the volume by +5.7 Å³, and has 4 Mn at 2.55 Å, 4 Al at 2.66 Å and 6 Cu at 2.99 Å. On Mn it would change the volume by +2.4 Å³, and has 8 Cu at 2.54 Å and 6 Al at 3.01 Å.", "No site between the atoms was calculated. Each cell was relaxed again after the Ge had been pushed 0.3 Å off its place, so that no symmetry could hold it. That gained no more than 0.02 eV. A lower form may still have been missed. Zero-point motion and the entropy of vibrations are left out."]}, "run_times": {"this_property": ["Choice of a supercell: 3 s on 16 vCPUs (AMD EPYC).", "r²SCAN single point, 3 runs (4 atoms, 3,456 k-points, spin-polarised): 12 to 14 s each on 4 vCPUs (AMD EPYC), summing to 38 s.", "r²SCAN single point, 3 runs (64 atoms, 6×6×6 k-mesh, spin-polarised): 1.7 to 2.9 min each on 16 vCPUs (AMD EPYC), summing to 6.6 min.", "r²SCAN relaxation in a fixed cell, 9 runs (64 atoms, 3×3×3 k-mesh, spin-polarised): from 25 s (3 steps) to 3.9 min (5 steps) on 16 vCPUs (AMD EPYC), summing to 14 min.", "Together these used 5.6 vCPU-hours.", "Its runs, timed or not, include those on the perfect crystal, but not any shared ones behind its elements' energies and its competing phases."]}}